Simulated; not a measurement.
{"formula": "CuGaTeSe", "space_group": "Cc", "property": "point defect", "of": {"defect": "Se vacancy"}, "method": {"name": "HSE06 supercell at one k-point, with the atoms held where r²SCAN+rVV10 left them after a search in PBEsol, and corrected for its size", "program": "VASP 6.6.1, with our DFT code for the band gap and the permittivities, and pydefect 0.10.1 for the correction", "known_error": "Seven anion vacancies' levels were 0.5 eV from measured ones on average."}, "notes": ["Charges from +2 to −2 were calculated, in a supercell of 48 atoms whose images lie 10.8 Å apart. There, at one mean-value k-point, away from Γ, VASP relaxed 13 defect structures with PBEsol, and then, with r²SCAN+rVV10, the best at each charge that the defect held. A relaxation stops, often at its first step in the second functional, once it is predicted to gain under 4 meV more in the first or 8 meV in the second, and that gain is counted. One that runs out of steps may have up to 50 meV left. The size correction (after Kumagai and Oba) uses a static permittivity of 12.4 to 13.5 by axis.", "The remaining notes are on the crystal's structure and ground state.", "r²SCAN+rVV10 puts Cu's and Ag's filled d levels too high, so such a compound's gap is typically 0.6 to 1.1 eV too narrow, and can close."], "caution": "Some of these results are doubtful; see the notes after them.", "structure": {"cell": {"a": 8.189, "b": 8.187, "c": 7.026, "beta": 125.01}, "sites": [["Cu", "4a", 0, 0.138, 0], ["Ga", "4a", 0.0242, 0.3854, 0.4995], ["Te", "4a", 0.1337, 0.1195, 0.7503], ["Se", "4a", 0.1417, 0.3725, 0.2492]], "relaxed_in": "r²SCAN+rVV10", "starting_structure": "a calculated one from the Open Quantum Materials Database"}, "values": {"host_band_gap_eV": 1.36, "stable_charges": null, "transition_levels": [{"charges": "+2/0", "above_valence_band_eV": null, "below_conduction_band_eV": null}, {"charges": "0/-1", "above_valence_band_eV": null, "below_conduction_band_eV": null}, {"charges": "-1/-2", "above_valence_band_eV": null, "below_conduction_band_eV": null}]}, "ground_state": {"method": "r²SCAN+rVV10", "program": "our DFT code", "energy_above_hull_meV_per_atom": 14, "magnetic_order": "none"}, "notes_on_the_results": {"notes": ["VASP then ran HSE06 on four of the defect's structures and on the perfect cell, with the atoms held. Those are the states that were stable in r²SCAN or might become so, and the hybrid hasn't tested any other charge. The valence-band top is the perfect cell's highest level, moved by r²SCAN's step from its k-point to the true top, and the gap of 1.4 eV is HSE06's by our DFT code. These values leave out spin–orbit coupling, which narrows the ground state's gap by 0.08 eV.", "As the Fermi level rises through the gap, the defect's charge seems to go from +2 to 0, then −1, then −2. (+2/0) isn't settled: at a charge of +1, not every starting structure settled in the search for a distortion that traps its electron. Whatever that state's energy, the charges +2 and 0 cross 0.00 eV above the valence-band top and 1.36 eV below the conduction-band bottom. The charge of 0 may not be stable at all, since the state at a charge of +1 may lie lower. (0/−1) isn't settled, and came out 0.83 eV above the valence-band top and 0.53 eV below the conduction-band bottom. (−1/−2) isn't settled, and came out 1.00 eV above the valence-band top and 0.36 eV below the conduction-band bottom.", "Counting from the valence-band top, the study from r²SCAN+rVV10's energies, in the same gap, has (0/−2) at 0.87 eV.", "At a charge of +2, its 2 nearest Cu (at first 2.40 Å away) move about 0.65 Å outwards, and its 2 nearest Ga (at first 2.45 Å away) move about 0.6 Å outwards. At a charge of 0, its 2 nearest Cu (at first 2.40 Å away) move about 0.55 Å outwards, and its 2 nearest Ga (at first 2.45 Å away) move about 0.55 Å inwards. At a charge of −1, with one unpaired electron and 55% of the atoms' spin on two Ga, two Cu, one Te and one Se, its 2 nearest Cu (at first 2.40 Å away) move about 0.8 Å inwards, and its 2 nearest Ga (at first 2.45 Å away) move about 0.55 Å inwards. At a charge of −2, its 2 nearest Cu (at first 2.40 Å away) move about 0.75 Å inwards, and its 2 nearest Ga (at first 2.45 Å away) move about 0.6 Å inwards.", "Not every starting structure settled in the search for a distortion that traps an electron at a charge of +2, so a lower state at a charge of +1 may have been missed."]}, "run_times": {"this_property": ["Our DFT code, r²SCAN single point, 2 runs (8 atoms): 7 s (60 k-points) and 16 s (200 k-points) on 4 vCPUs (AMD EPYC).", "Our DFT code, r²SCAN single point with band energies (8 atoms, 128 k-points, bands at 172 k-points): 19 s on 16 vCPUs (AMD EPYC).", "Our DFT code, r²SCAN single point with band energies (8 atoms, 128 k-points, bands at 5 k-points): 12 s on 4 vCPUs (AMD EPYC).", "Our DFT code, HSE06 single point with band energies (8 atoms, 75 k-points, bands at 2 k-points): 2.0 min on 16 vCPUs (AMD EPYC).", "Our DFT code, r²SCAN single point with band energies (8 atoms, 100 k-points, bands at 4 k-points): 14 s on 4 vCPUs (AMD EPYC).", "Our DFT code, r²SCAN DFPT Γ-point phonons, permittivity and Born charges with their ground state (8 atoms, 200 k-points, further k-points of its own for the field's response): 4.8 min on 16 vCPUs (AMD EPYC).", "pydefect, finite-size charge corrections, 20 runs: 2 to 3 s each on 4 vCPUs, summing to 54 s.", "Its runs, timed or not, include those on the perfect crystal, and the semilocal search for the defect's structures."]}}